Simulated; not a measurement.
{"material": "amorphous Hf₈₃Si₁₇ oxide", "nominal_atomic_percent": {"Hf": 27.67, "O": 66.67, "Si": 5.67}, "how_its_cells_were_made": "The learned potential PET-MAD-S 1.6 cooled 6 melts of about 101 atoms (starting temperature 4300 to 4500 K) at 94 to 99 K/ps, with its pressure corrected to DFT's, to 45% of their starting temperature, and then to 300 K in a few ps. VASP, in r²SCAN+rVV10 without spin, then relaxed each glass's atoms and volume at 0 K. Springs kept the hot anions from pairing. So fast a quench leaves more disorder than a real glass has, and the composition may really crystallise or unmix.", "cell": "Number 5 of 6. One cell's values scatter about the glass's.", "atoms_in_the_cell": {"Hf": 28, "O": 68, "Si": 6}, "structure": {"method": "A learned potential's quench, last relaxed in r²SCAN+rVV10 by our DFT code.", "cubic_cell_side_angstrom": 10.861, "positions_angstrom": {"Hf": [[1.29, 2.84, 5.24], [0.18, 8.46, 5.17], [7.07, 1.81, 1.73], [4.67, 6.3, 2.32], [2.52, 9.41, 7.59], [1.75, 0.26, 2.87], [6.03, 1.48, 5.45], [7.76, 5.53, 1.06], [1.35, 9.78, 10.48], [3.17, 1.62, 7.95], [9.54, 0.55, 4.23], [4.01, 2.57, 2.49], [8.91, 2.12, 7.01], [4.55, 9.08, 4.51], [4.59, 0.38, 0.2], [2.89, 6.36, 5.59], [8.87, 5.82, 6.84], [9.45, 9.29, 7.83], [7.81, 8.14, 4.36], [6.79, 9.03, 1.2], [7.67, 4.42, 3.93], [9.27, 0.59, 10.2], [2.24, 4.72, 8.71], [0.18, 5.71, 3.84], [10.11, 3.14, 2.1], [4.14, 8.1, 10.24], [9.89, 8.76, 1.73], [6.2, 8.39, 7.68]], "O": [[3.13, 6.95, 0.98], [9.03, 2.71, 9.03], [1.01, 3.03, 1.12], [6.28, 8.25, 5.74], [2.65, 2.57, 9.78], [8.56, 9.95, 0.59], [4.21, 4.67, 9.11], [4.39, 9.01, 8.27], [5.17, 10.66, 5.6], [7.07, 10.11, 8.16], [9.23, 5.06, 2.75], [2.55, 1.99, 3.93], [6.22, 8.7, 3.19], [0.46, 10.21, 4.31], [8.82, 3.94, 6.13], [10.52, 1.66, 5.81], [1.48, 7.26, 4.31], [10.84, 1.41, 2.98], [5.54, 6.89, 8.93], [9.09, 9.16, 5.7], [2.58, 0.36, 6.62], [6.02, 0.01, 1.62], [8.99, 1.83, 0.95], [8.19, 7.63, 7.81], [5.67, 9.48, 10.43], [7.87, 6.2, 5.04], [3.23, 9.95, 3.41], [0.57, 7.8, 0.7], [6.9, 1.77, 7.52], [6.64, 5.92, 2.85], [8.67, 9.87, 3.16], [1.97, 3.15, 7.19], [4.16, 7.07, 4.01], [10.41, 6.47, 5.86], [5.62, 7.32, 0.8], [3.99, 4.49, 2.42], [9.34, 0.4, 8.09], [5.21, 2.26, 0.86], [7.21, 1.02, 10.12], [9.58, 5.3, 8.63], [9.88, 7.65, 3.52], [4.92, 0.89, 8.99], [0.58, 10.14, 1.52], [6.42, 4.69, 7.71], [10.29, 9.53, 9.67], [8.43, 2.31, 3.38], [1.01, 5.65, 2.06], [0.45, 3.56, 9.48], [3.18, 8.44, 5.94], [5.62, 1.88, 3.48], [6.7, 5.01, 10.32], [8.32, 7.5, 1.25], [7.1, 3.8, 1.94], [7.98, 0.97, 5.5], [1.59, 5.67, 10.28], [2.19, 6.17, 7.44], [4.64, 2.65, 6.72], [4.48, 5.3, 6.11], [3.0, 1.11, 1.43], [1.82, 4.79, 4.93], [0.48, 8.98, 7.13], [6.34, 3.65, 5.27], [10.78, 3.69, 4.0], [2.21, 8.31, 9.38], [3.3, 9.64, 0.43], [0.43, 1.04, 10.36], [2.38, 0.02, 9.08], [9.39, 4.43, 0.29]], "Si": [[6.52, 0.73, 8.69], [9.74, 4.05, 9.6], [5.71, 5.27, 9.09], [1.55, 6.49, 0.79], [1.21, 2.46, 10.5], [5.41, 4.11, 6.52]]}}, "density": {"method": "The volume that VASP's r²SCAN+rVV10 gave after the learned potential's quench.", "known_error": "It was 4% from the measured density (root mean square) in 45 oxide glasses and dense films.", "g_per_cm3": 8.11}, "thermal_conductivity": {"method": "Calculated by the harmonic theory of Allen and Feldman, in r²SCAN+rVV10 without spin, by our plane-wave PAW DFT code. That relaxed the cell's atoms again at its volume, to 0.003 eV/Å, and found its force constants by perturbation theory, at 500 eV and Γ. They were interpolated to 4×4×4 wavevectors, with the long-ranged forces of the Born charges. A mode's diffusivity sums its couplings to the others by the heat flux, and we gave that sum's delta function a Gaussian's standard deviation of 1.2 meV, which is four spacings of the lower half of the modes. The modes have Bose–Einstein statistics, and the structure is frozen at every temperature. Anharmonicity, the long free paths of sound waves, any electrons' heat and a film's interfaces are left out.", "known_error": "It usually reads low, and it failed its check on films. For about 55 bulk oxide glasses at room temperature, it gave a median 0.8 of the measured value, and 0.65 to 1.1 for eight in ten. About a quarter of those were measured as diffusivities, which we multiplied by our own heat capacities. For 19 oxide and nitride films the median was 0.8 too, but that range was 0.5 to 1.6, and it predicted the changes between one laboratory's films no better than assuming none. In–Zn and In–Ga–Zn oxides read 0.45 to 0.75, and no oxide of Hf or Zr could be checked. Other temperatures are nearly unchecked, and the cold values can be much lower still, as Si₃N₄'s was at 100 K.", "at_300_k_w_per_m_k": 0.748, "along_x_y_and_z_at_300_k_w_per_m_k": [0.729, 0.808, 0.706], "by_temperature_w_per_m_k": {"100 K": 0.383, "150 K": 0.517, "200 K": 0.619, "250 K": 0.693, "300 K": 0.748, "400 K": 0.817, "500 K": 0.857, "600 K": 0.882}}, "dielectric_response": {"method": "Perturbation theory in r²SCAN+rVV10 by our DFT code, on a shifted 2×2×2 mesh, with the ions' part from the harmonic modes at Γ. One soft mode can dominate that part in a cell.", "known_error": "These weren't themselves checked against measurements. In 356 oxide cells both constants were a median 2% above those of a method in VASP, whose static constant erred by about 25% against measured oxides. That one was 1.6 to 1.8 times too high for five of nine films with much La or Zr, and only 0.4 to 0.6 of the four highest measured constants, those of Nb₂O₅, SrTa₂O₆, LaLuO₃ and a bismuth borate.", "electronic_dielectric_constant": 3.94, "static_dielectric_constant": 14.8, "mean_born_charges_e": {"Hf": 4.92, "O": -2.35, "Si": 3.72}}, "run_times": ["r²SCAN+rVV10 relaxation, perturbation theory with a field and Allen–Feldman sums in our DFT code (102 atoms): 907 s on 16 vCPUs (AMD EPYC)."]}